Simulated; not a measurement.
{"material": "amorphous Ge₈₆Ti₁₄ oxide", "family": "optical oxide films and glasses", "design": {"base": "Ge", "second": "Ti", "second_percent": 14, "third": null, "third_percent": 0, "fourth": null, "fourth_percent": 0}, "nominal_atomic_percent": {"Ge": 28.67, "O": 66.67, "Ti": 4.67}, "method": "The learned potential PET-MAD-S 1.6 cooled 6 melts of about 100 atoms (starting temperature 3300 to 3900 K) at 73 to 87 K/ps, with its pressure corrected to DFT's, to 45% of their starting temperature, and then to 300 K in a few ps. r²SCAN+rVV10 then relaxed each glass's atoms and volume at 0 K. Springs kept the hot anions from pairing. So fast a quench leaves more disorder than a real glass has, and the composition may really crystallise or unmix. VASP then calculated the cells in r²SCAN+rVV10 at one k-point, without spin. A cell counts as relaxed if no force is over 0.15 eV/Å. A learned potential proposes how the ions follow a strain or a field, and directions in which it slides are pinned. That can leave one cell's modulus a fifth too high. The moduli are Voigt's averages, an upper bound. Neighbours are counted within 1.32 times the cation's usual distance to its three nearest anions, and their means are over the cations. The mean bond length averages each kind of bond's median. The formation energy is from the elements' crystals and molecules, whose runs had their own cutoff and k-meshes, with no correction. The electrons' responses are plain r²SCAN's. The spectrum is of independent electrons on a finer mesh, with the empty bands raised by HSE06's shift. Tauc's line is fitted where α is 30,000 to 200,000 per cm, and no gap is given where it ends well below the cells' lowest transitions. The index is at 633 nm, from ε∞ in a finite field, with that spectrum's dispersion.", "check_against_measurements": {"summary": "Against measurements on dense films and bulk glasses of oxides and oxynitrides, this method's mean error, and its root-mean-square error in a change, were: density 1% low and 5% (45 cases); Young's modulus 18% low and 21% (29 cases); index 1% high and 3% (34 cases); dielectric constant κ 3% low and 37% (76 cases); Tauc gap 13% low and 23% (31 cases, and 1 with no value). Over amorphous materials of all sorts, they were 1% high and 2% for 50 bond lengths, and 1% high and 13% for 53 coordination numbers. No formation energy or thermal conductivity was compared.", "properties": {"density": {"bar": "met", "least_change_taken_as_resolved": "12%"}, "Young's modulus": {"bar": "missed, with an error in a change of 21% (23% among films), against a bar of 11% and 64% for predicting no change", "least_change_taken_as_resolved": "26%"}, "refractive index": {"bar": "missed, with an error in a change of 4.1% among films, against a bar of 3.5% and 19% for predicting no change", "least_change_taken_as_resolved": "7%"}, "dielectric constant κ": {"bar": "missed, with an error in a change of 37% (45% among films), against a bar of 15% and 90% for predicting no change", "least_change_taken_as_resolved": "57%"}, "Tauc gap": {"bar": "missed, with an error in a change of 23%, against a bar of 9% and 39% for predicting no change", "least_change_taken_as_resolved": "26%"}, "mean bond length": {"bar": "missed, with an error in a change of 2.7% among films, against a bar of 2% and 22% for predicting no change", "least_change_taken_as_resolved": "4%"}, "mean coordination number": {"bar": "missed, with an error in a change of 13% (15% among films), against a bar of 10% and 69% for predicting no change", "least_change_taken_as_resolved": "17%"}}}, "density_g_per_cm3": {"mean": 3.563, "standard_error": 0.058, "cells": 6}, "youngs_modulus_gpa": {"mean": 44.812, "standard_error": 3.106, "cells": 6}, "refractive_index": {"mean": 1.689, "standard_error": 0.019, "cells": 4}, "static_dielectric_constant": {"mean": 6.408, "standard_error": 0.343, "cells": 4}, "tauc_gap_ev": {"mean": 4.952, "standard_error": 0.049, "cells": 4}, "mean_coordination": {"mean": 4.115, "standard_error": 0.029, "cells": 6}, "mean_bond_length_angstrom": {"mean": 1.764, "standard_error": 0.002, "cells": 6}, "formation_energy_ev_per_atom": {"mean": -1.922, "standard_error": 0.009, "cells": 6}, "reuss_lower_bound_on_youngs_modulus_gpa": 38.62, "neighbours": {"Ge": {"O": {"number": 4.058, "median_distance_angstrom": 1.753}}, "O": {"Ge": {"number": 1.745, "median_distance_angstrom": 1.753}, "Ti": {"number": 0.312, "median_distance_angstrom": 1.829}}, "Ti": {"O": {"number": 4.464, "median_distance_angstrom": 1.829}}}, "spectrum": {"note": "Near and below the gap it includes the defect states that so fast a quench leaves.", "photon_energy_ev": [4.0, 4.5, 5.0, 5.5, 6.0, 6.5, 7.0, 7.5, 8.0], "epsilon_2": [0.004, 0.003, 0.031, 0.312, 1.11, 1.668, 1.872, 2.047, 2.105]}, "notes_on_the_results": {"remarks": ["HSE06's highest filled and lowest empty levels at Γ, which may be a defect's, lie 5.14, 5.08, 4.90, 4.05 eV apart in the cells. It puts the six levels on each side of the gap 1.32 eV further apart, on average, than r²SCAN does.", "Tauc's line is fitted to the cells' mean r²SCAN spectrum of independent electrons, raised by that much, where α is 30,000 to 200,000 cm⁻¹. α first reaches 10,000 cm⁻¹ at 5.20 eV and 100,000 cm⁻¹ at 5.75 eV.", "The cells' own indices are 1.657, 1.654, 1.716, 1.728, and those cells' mean density is 3.558 g/cm³."]}, "run_times": ["melt and quench on the learned potential PET-MAD-S 1.6 (with VASP's single points, to correct its pressure), 6 runs (99 to 102 atoms): 6,159 to 11,941 s each on 4 vCPUs (AMD EPYC, Intel Xeon).", "r²SCAN+rVV10 relaxation in VASP, 6 runs (99 to 102 atoms): 1,072 to 2,729 s each on 16 vCPUs (AMD EPYC, Intel Xeon).", "r²SCAN response to a field in VASP, 4 runs (99 to 102 atoms): 2,887 to 5,015 s each on 16 vCPUs (AMD EPYC).", "r²SCAN response to a field in VASP (again, by damped steps, as the Born charges had missed their sum rule), 3 runs (99 to 102 atoms): 2,567 to 3,823 s each on 16 vCPUs (AMD EPYC, Intel Xeon).", "r²SCAN+rVV10 force constants in VASP, 4 runs (99 to 102 atoms): 1,531 to 2,238 s each on 16 vCPUs (AMD EPYC).", "r²SCAN+rVV10 elastic constants in VASP, 6 runs (99 to 102 atoms): 2,401 to 3,659 s each on 16 vCPUs (AMD EPYC, Intel Xeon).", "HSE06 levels in VASP, 4 runs (99 to 102 atoms): 272 to 546 s each on 16 vCPUs (AMD EPYC, Intel Xeon).", "r²SCAN optical spectrum in VASP, 4 runs (99 to 102 atoms): 766 to 1,309 s each on 16 vCPUs (AMD EPYC, Intel Xeon)."]}